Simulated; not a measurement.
{"formula": "Bi2Sn3Se6", "space_group": "R-3m", "property": "lattice thermal conductivity", "of": {"temperature_K": 600}, "method": {"name": "the phonons' Boltzmann equation with three-phonon, four-phonon and isotope scattering, and wave-like tunnelling between branches, on forces from r²SCAN+rVV10", "program": "The DFT code, phono3py 4.13 and FourPhonon 1.3, with our own scripts for the force constants", "known_error": "In our tests near 300 K, some in PBEsol, crystals that were too anharmonic for this method or had imaginary modes came out at 0.3 to 4 times the measured value."}, "notes": ["The crystal is taken as perfectly ordered, and any mixing of its elements on one kind of site, as in a solid solution, would usually lower the conductivity, and greatly if their masses differ widely.", "An element's sites are numbered in the order in which the structure lists them.", "Wavevectors q are in the reciprocal axes of the conventional cell.", "The vibrations are calculated without spin–orbit coupling, which can shift them with such heavy atoms.", "The remaining notes are on the crystal's structure and ground state.", "Without spin–orbit coupling, the gap in r²SCAN+rVV10 of a compound of Pb, Bi or Po can be far wider than the real one, as it is in PbTe and Bi₂Te₃.", "With spin–orbit coupling a gap in r²SCAN+rVV10 is usually too narrow, so it needn't be nearer the real one than the gap without."], "caution": "Some of these results are doubtful; see the notes after them.", "values": {"conductivity_W_per_m_K": null}, "structure": {"cell": {"a": 4.19, "c": 60.455}, "sites": [["Bi", "6c", 0, 0, 0.4522], ["Sn", "3a", 0, 0, 0], ["Sn", "6c", 0, 0, 0.2751], ["Se", "6c", 0, 0, 0.0867], ["Se", "6c", 0, 0, 0.1894], ["Se", "6c", 0, 0, 0.3623]], "relaxed_in": "r²SCAN+rVV10", "starting_structure": "a calculated one, made by putting other elements into a structure from the Materials Project or the Crystallography Open Database and relaxing it with the learned potential PET-OMat"}, "ground_state": {"method": "r²SCAN+rVV10", "program": "dft", "energy_above_hull_meV_per_atom": 22, "magnetic_order": "none"}, "notes_on_the_results": {"notes": ["The conductivity isn't settled, since in displacements as large as thermal motion's at 600 K the cubic forces are 31.5% of the harmonic ones, and we trust force constants of the lattice at rest only up to 30%. The fitted force constants give no imaginary phonon.", "Its phonons' widths are on average 21.4% of their frequencies, counting none as over 100%, where we trust this perturbation theory only up to 8%. Without four-phonon scattering, whose calculated rates are unsure once they are so high, the mean width would be 12.7%. Much of the heat would pass by tunnelling between modes, which this method overestimates in a crystal of weakly bound layers, chains or molecules. The solution itself came to 0.62 W/(m K), as a mean over directions. That and the figures below may be far off, and count as no values. In our tests, crystals that were too anharmonic mostly came out at 0.4 to 0.9 times their measured conductivities, but CuI at 4 times. The force constants were fitted to the forces in 92 randomly displaced supercells, with Born charges found by perturbation theory with r²SCAN.", "By direction, the solution came to 0.71 W/(m K) in the plane of a and b, and 0.44 along c. The lowest isn't settled, since much of it is tunnelling between modes, which this method overestimates across weakly bound layers or chains.", "The heat capacity is 1.48 MJ/(m³ K). In displacements as large as classical thermal motion's, the cubic forces are 31% of the harmonic ones. The strongest bonds set that figure, which says little of a loosely held atom. Over all the modes, most of which carry little heat, the phonons' widths are on average 21.4% of their frequencies, and would be 12.7% without four-phonon scattering. Four-phonon collisions make 23% of the scattering of those that carry the heat.", "Half of the heat is carried by phonons below 34 cm⁻¹, and nine tenths below 106, in a spectrum that reaches 174. Half is carried by free paths of over 3.2 nm, in modes that hold 1.8% of the heat capacity. Half is carried by phonons that are faster than 1.4 km/s, and half by those that live longer than 2.1 ps. These medians follow whichever modes still carry the heat, so more scattering can raise them.", "By frequency, in steps of 20 cm⁻¹ from zero, the shares of the heat are 26, 36, 14, 4, 8, 5 and 2%, with 5% above 140. By branch, counted from the lowest at each wavevector, the first 6 carry 22, 21, 12, 5, 5 and 7%, and the other 27 together 27%.", "These are the 8 modes with the largest shares of the heat on this mesh of 729 wavevectors, each with its number of equivalent wavevectors, its frequency, speed and lifetime, and their joint share: branch 2 at q = (0, 1/9, 1/3), ×6, 18 cm⁻¹, 1.9 km/s, 5.2 ps, 2.1%; branch 2 at q = (0, 1/9, 2/3), ×6, 17 cm⁻¹, 1.7 km/s, 7.3 ps, 2.0%; branch 1 at q = (0, 1/9, 1/3), ×6, 17 cm⁻¹, 1.8 km/s, 5.7 ps, 1.9%; branch 1 at q = (0, 1/9, 2/3), ×6, 16 cm⁻¹, 1.7 km/s, 7.1 ps, 1.9%; branch 3 at q = (0, 0, 1/3), ×2, 5 cm⁻¹, 2.8 km/s, 55 ps, 1.7%; branch 2 at q = (1/9, 0, 0), ×6, 20 cm⁻¹, 2.0 km/s, 3.9 ps, 1.7%; branch 1 at q = (0, 1/9, 1), ×6, 16 cm⁻¹, 1.5 km/s, 8.5 ps, 1.6%; branch 2 at q = (0, 1/9, 1), ×6, 17 cm⁻¹, 1.4 km/s, 9.7 ps, 1.5%. The modes nearest Γ also stand for the longer waves that the mesh misses, so their shares, and those of the lowest frequencies, depend on the mesh. The four-phonon rates are sampled at random, so the lifetime and share of a mode that is scattered mostly that way can be far off.", "It would be 15% higher without four-phonon scattering, the same with one isotope of each element, and the same by relaxation times, which treat every collision as resisting the flow. Tunnelling between modes gives 63% of it, or 0.39 W/(m K), which is left out of the shares of the heat above. In grains of 100 nm, whose walls scatter every phonon, it is 0.61 W/(m K), or 98% as much. That includes 0.39 W/(m K) of tunnelling, which was calculated again with the walls' scattering added to the modes' widths. Of the heat in those grains, tunnelling aside, half is carried below 34 cm⁻¹ and nine tenths below 107, and the lowest three branches carry 55%. Tunnelling isn't calculated again for the mean values without four-phonon scattering and with one isotope of each element, but is held at 0.39 W/(m K).", "By the fitted force constants, the lowest optical mode at Γ is 23 cm⁻¹, moving the atoms mostly perpendicular to c, with 64% of its kinetic energy on Bi, 21% on Se (13% on Se2) and 15% on Sn (15% on Sn2); and the lowest mode of the waves that double the cell, at q = (0, 0, 3/2), is 13 cm⁻¹, moving the atoms mostly perpendicular to c, with 42% of its kinetic energy on Sn (27% on Sn2 and 15% on Sn1), 33% on Bi and 25% on Se. Under 40 cm⁻¹ the fit can be off by tens of cm⁻¹, and can hide a weak instability. A mode can be low because its atoms are heavy, so these shares needn't show which atom is held most loosely.", "At 600 K its phonons are strongly damped. Heat then also shifts their frequencies, which is left out, and can change the value by a third or more.", "A separate calculation of its harmonic spectrum, by frozen waves, found no imaginary mode at its own wavevectors.", "The remaining notes are on the crystal's structure and ground state.", "Spin–orbit coupling takes the ground state's density of states at the Fermi level from 0.00 to 0.04 per eV per atom."]}, "run_times": {"this_property": ["Drawing of randomly displaced supercells: 1 s on 4 vCPUs (AMD EPYC).", "r²SCAN+rVV10 single point, 96 runs: from 29 s (33 atoms, 32 k-points) to 92 s (55 atoms, 24 k-points) on 16 vCPUs (AMD EPYC), summing to 85 min.", "r²SCAN DFPT permittivity and Born charges with their ground state (11 atoms, 169 k-points, 1,352-point k-mesh for the density and further k-points of its own for the field's response): 5.0 min on 16 vCPUs (AMD EPYC).", "phono3py and FourPhonon, phonon Boltzmann transport with three-phonon scattering and randomly sampled four-phonon processes, after a fit of force constants to given forces (11 atoms, 729 three-phonon q-points): 2.4 min on 16 vCPUs (Intel Xeon).", "Together these used 25 vCPU-hours."]}}